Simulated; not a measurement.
{"formula": "CaMnOSe", "space_group": "Pca2_1", "property": "orbital make-up of the electronic states", "method": {"name": "r²SCAN, with Löwdin's projections of the states", "program": "our DFT code", "known_error": "In our tests on 61 crystals, our DFT code and VASP agreed within 0.05 eV on a centre and 1 point on a share nine times in ten, but another choice of orbitals often changes a share by 10 to 60% of itself, and typically moves a centre by 0.1 eV, or by 0.3 for an early metal's d and 0.7 for a metal's p."}, "notes": ["Our DFT code projects the states on free atoms' orbitals, made orthogonal by Löwdin's method, and our own script averages over energy, so counts and shares are approximate.", "A shell's centre is the mean energy of the middle 80% of its filled states, over all its element's atoms, and its marks are the means around their 10% and 90% points. Its count includes its share of the bonds, so a formally empty shell has one too.", "What a shell has below the lowest energy that is counted, as in the 2s bands of N, O and F, is left out, so its count can be short.", "Energies are from the valence-band top, and states are counted down to −12 eV. A shell may have gaps between its marks, so its centre is a mean and needn't be a level. Weight in a distant band can pull a mark far out, and the centre too.", "The shares of the highest filled and the lowest empty state are means over any states that are degenerate with them. Those within 0.3 eV can differ, since a flatter band nearby can outweigh that state.", "The rest of the states lies in shells that aren't named, such as most elements' outer s, or in no orbital, as between the atoms. At the lowest empty state it is so large that the named shells are a poor description. Most metals' empty p shells aren't projected on, so their neighbours' counts and shares take in part of that weight.", "The empty d shell of Ca is projected on for the shares, and not for the counts.", "The d shell of Ca is wide enough to take in part of the neighbours' states, so its weight in the filled states can be too high.", "These states are calculated without spin–orbit coupling, which would split Se 4p.", "The remaining notes are on the crystal's structure and ground state.", "r²SCAN can choose the wrong magnetic order, or give one to a crystal that really has none."], "caution": "The crystal's structure or ground state is in some doubt; see the notes after the results.", "values": {"filled_shells": {"Mn 3d": {"electrons_per_atom": 5.3, "centre_eV": -2.03, "lower_mark_eV": -4.7, "upper_mark_eV": -0.3}, "O 2p": {"electrons_per_atom": 5.3, "centre_eV": -4.08, "lower_mark_eV": -5.2, "upper_mark_eV": -1.0}, "Se 4p": {"electrons_per_atom": 5.4, "centre_eV": -2.22, "lower_mark_eV": -3.5, "upper_mark_eV": -1.0}}, "shares_within_0.3_eV_of_the_valence_band_top_percent": {"Mn 3d": 60, "O 2p": 27, "Se 4p": 8, "Ca 3d": 2, "the rest": 4}, "shares_within_0.3_eV_of_the_conduction_band_bottom_percent": {"Ca 3d": 47, "Mn 3d": 11, "O 2p": 3, "Se 4p": 3, "the rest": 36}, "shares_of_the_highest_filled_state_percent": {"Mn 3d": 58, "O 2p": 28, "Se 4p": 9, "Ca 3d": 2, "the rest": 4}, "shares_of_the_lowest_empty_state_percent": {"Mn 3d": 6, "Ca 3d": 5, "O 2p": 4, "Se 4p": 2, "the rest": 82}}, "structure": {"cell": {"a": 5.963, "b": 9.027, "c": 5.845}, "sites": [["Ca", "4a", 0.0055, 0.1722, 0], ["Mn", "4a", 0.1028, 0.435, 0.3944], ["O", "4a", 0.0907, 0.4179, 0.0462], ["Se", "4a", 0.0107, 0.8368, 0.0006]], "relaxed_in": "r²SCAN", "starting_structure": "a calculated one from the Open Quantum Materials Database"}, "ground_state": {"method": "r²SCAN", "program": "our DFT code", "energy_above_hull_meV_per_atom": 7, "magnetic_order": "antiferromagnetic"}, "notes_on_the_results": {"notes": ["The remaining notes are on the crystal's structure and ground state.", "A non-collinear magnetic order, of which none was calculated, is likely to be lower.", "Without a U, the gap in r²SCAN of a compound with moments on an open d shell can be several times too narrow."]}, "run_times": {"this_property": ["Our DFT code, r²SCAN single point with density of states, 2 runs (16 atoms, 75 k-points, 600-point k-mesh for the density of states, spin-polarised): 3.0 to 3.5 min each on 16 vCPUs.", "Of these, the runs added for the analysis of the shells (methods run: r²SCAN) used 56 vCPU-minutes.", "Of these, the runs added for the analysis of the band edges (methods run: r²SCAN) used 47 vCPU-minutes.", "A calculation may also rest on runs that weren't added for it."]}}